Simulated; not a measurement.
{"formula": "Y4CoIn3", "space_group": "P4/mmm", "property": "electric field gradients and quadrupole couplings", "method": {"name": "r²SCAN", "program": "dft", "known_error": "In our tests on 74 crystals, none a known magnet or with a U, 83 quadrupole couplings lay typically 10% from the measured ones, but small ones can be far off, and in four salts with nearly degenerate d orbitals Fe's Mössbauer splittings were mostly 1.6 to 3 times too large."}, "notes": ["The gradients are for atoms at rest. Vzz is the tensor's principal value of largest size. A coupling is the size of eQVzz/h, for the isotope's tabulated quadrupole moment Q (Stone, IAEA, INDC(NDS)-0833, 2021). A site's number counts its element's sites in the structure's order.", "Spin–orbit coupling is left out, which can move the gradients at and beside In. In our tests it moved some heavy elements' by next to nothing, and Bi's in Bi₂Se₃ by over half.", "The gradients are those of the magnetic state, whose order, uneven filling of the orbitals or slight distortion can give a site a gradient or an asymmetry that the structure's symmetry forbids. Where it makes a site's atoms differ, the largest is given. An NQR line leaves out the hyperfine field of that order, which would split it.", "The remaining notes are on the crystal's structure and ground state.", "r²SCAN puts the magnetic metals Cr, Fe and Co too low in energy beside many of their compounds, so one that has been made can seem unstable, most of all where that element is among its competing phases.", "r²SCAN can give a metal moments that are too large, or that the real one lacks, and can choose the wrong order."], "caution": "Some of these results are doubtful; see the notes after them.", "values": {"sites": {"Y1": {"Vzz_1e21_V_per_m2": 1.71, "asymmetry": 0.0}, "Y2": {"Vzz_1e21_V_per_m2": 0.51, "asymmetry": 0.0}, "Co": {"Vzz_1e21_V_per_m2": 2.85, "asymmetry": 0.0, "isotope": "59Co", "quadrupole_coupling_size_MHz": 29.0, "highest_NQR_line_MHz": 6.21}, "In1": {"Vzz_1e21_V_per_m2": -10.1, "asymmetry": 0.0, "Vzz_axis": "along c", "isotope": "115In", "quadrupole_coupling_size_MHz": 189, "highest_NQR_line_MHz": 31.5}, "In2": {"Vzz_1e21_V_per_m2": -9.47, "asymmetry": 0.0, "Vzz_axis": "along c", "isotope": "115In", "quadrupole_coupling_size_MHz": 177, "highest_NQR_line_MHz": 29.5}}}, "structure": {"cell": {"a": 3.519, "c": 16.035}, "sites": [["Y", "2g", 0, 0, 0.1016], ["Y", "2g", 0, 0, 0.3663], ["Co", "1c", 0.5, 0.5, 0], ["In", "1d", 0.5, 0.5, 0.5], ["In", "2h", 0.5, 0.5, 0.2342]], "relaxed_in": "r²SCAN", "starting_structure": "a calculated one from the Alexandria database"}, "ground_state": {"method": "r²SCAN", "program": "dft", "energy_above_hull_meV_per_atom": 16, "magnetic_order": "ferromagnetic"}, "notes_on_the_results": {"notes": ["By Löwdin's projections, In1's p orbital along the axis of Vzz holds 0.90 electrons, and the two across it 0.74 each on average; In2's p orbital along the axis of Vzz holds 0.93 electrons, and the two across it 0.75 each on average. These counts move charge from anions to cations, so they compare only between sites with like neighbours, and to about 0.03 electron. In our tests an imbalance of under 0.2 electron followed the gradient poorly.", "At Y1, Y2 and Co, a coarser mesh of k-points may change the gradient by up to a quarter, or by 0.04 × 10²¹ V/m² where it is small."]}, "run_times": {"this_property": ["r²SCAN single point with electric field gradients, 2 runs (8 atoms, spin-polarised): 34 s (972 k-points) and 52 s (2,028 k-points) on 16 vCPUs (AMD EPYC).", "r²SCAN single point (8 atoms, 484 k-points, spin-polarised): 71 s on 4 vCPUs (AMD EPYC).", "Together these used 28 vCPU-minutes."]}}